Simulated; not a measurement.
{"formula": "Ir2PdZn6", "space_group": "P-31m", "property": "electric field gradients and quadrupole couplings", "method": {"name": "r²SCAN", "program": "our DFT code", "known_error": "These runs use's own PAW data, which differ from the ground state's."}, "notes": ["The gradients are for atoms at rest. Vzz is the tensor's principal value of largest size. A coupling is the size of eQVzz/h, for the isotope's tabulated quadrupole moment Q (Stone, IAEA, INDC(NDS)-0833, 2021).", "Spin–orbit coupling is left out, which can move the gradients at and beside Ir. In our tests it moved some heavy elements' by next to nothing, and Bi's in Bi₂Se₃ by over half."], "caution": "Some of these results are doubtful; see the notes after them.", "values": {"sites": {"Ir": {"Vzz_1e21_V_per_m2": -27.5, "asymmetry": 0.0, "Vzz_axis": "along c (towards a neighbouring Ir)", "isotope": "191Ir", "quadrupole_coupling_size_MHz": 543, "highest_NQR_line_MHz": 272}, "Pd": {"Vzz_1e21_V_per_m2": -9.77, "asymmetry": 0.0, "isotope": "105Pd", "quadrupole_coupling_size_MHz": 156, "highest_NQR_line_MHz": 46.8}, "Zn": {"Vzz_1e21_V_per_m2": 3.49, "asymmetry": 0.79, "isotope": "67Zn", "quadrupole_coupling_size_MHz": 10.3, "highest_NQR_line_MHz": 2.82}}}, "structure": {"cell": {"a": 7.161, "c": 2.77}, "sites": [["Ir", "2c", "1/3", "2/3", 0], ["Pd", "1a", 0, 0, 0], ["Zn", "6k", 0.335, 0, 0.4401]], "relaxed_in": "r²SCAN", "starting_structure": "a calculated one from the Alexandria database"}, "ground_state": {"method": "r²SCAN", "program": "our DFT code", "energy_above_hull_meV_per_atom": 82, "magnetic_order": "none"}, "notes_on_the_results": {"notes": ["By Löwdin's projections in our DFT code, Ir's d orbitals hold 8.53 electrons, and dxy + dx²−y² − (dxz + dyz)/2 − dz² is +0.15, with z along the axis of Vzz. These counts move charge from anions to cations, so they compare only between sites with like neighbours, and to about 0.03 electron. A positive imbalance makes Vzz more positive, but uneven p orbitals, which aren't counted, often outweigh it.", "The gradient at Pd is what is left of large parts that cancel. In our repeats of gradients over 0.3 × 10²¹ V/m² that passed our other checks, our DFT code's and VASP's sizes differed by over a quarter at 3 of 36 sites of Pd.", "The gradient at Ir is less sure than the known error says.", "At Pd and Zn, a coarser mesh of k-points may change the gradient by up to a quarter, or by 0.04 × 10²¹ V/m² where it is small."]}, "run_times": {"this_property": ["Our DFT code, r²SCAN single point with electric field gradients (9 atoms, 3,993 k-points): 40 s on 4 vCPUs (Intel Xeon).", "Our DFT code, r²SCAN single point with electric field gradients on a coarser k-mesh as a check (9 atoms, 1,863 k-points): 50 s on 4 vCPUs (Intel Xeon).", "Our DFT code, r²SCAN single point (9 atoms, 882 k-points): 31 s on 4 vCPUs (Intel Xeon).", "Together these used 8.1 vCPU-minutes."]}}